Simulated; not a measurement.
{"title": "A matched pair for the selective deposition of Mo: Mo(cht)(CO)₃, with BuPO₃H₂ as the inhibitor, on TiN(100) and on Al₂O₃", "precursor": "Mo(cht)(CO)₃ [tricarbonyl(cycloheptatriene)molybdenum]", "inhibitor": "BuPO₃H₂ [butylphosphonic acid]", "co-reactant": "H₂ [hydrogen]", "series": ["Selective deposition: each precursor, after BuPO₃H₂ [butylphosphonic acid], on two surfaces. The first is bare TiN(100), and the second is amorphous Al₂O₃ with 7.2 OH per nm²", "Selective deposition: Mo(cht)(CO)₃ [tricarbonyl(cycloheptatriene)molybdenum], after each inhibitor, on two surfaces. The first is bare TiN(100), and the second is amorphous Al₂O₃ with 7.2 OH per nm²"], "method": "Plane-wave PAW DFT, on periodic slabs. Learned potentials quenched any glass and proposed the poses and paths, and r²SCAN+rVV10 refined the lowest, so it gives the structures, bond lengths and charges. The other functionals' energies are single points on those structures, with hybrids only where the slab has a gap. A lower pose or path may exist, and only a few sorts of first reaction were searched. On a layer those were up to three sorts at what is left of the surface, and one attack on the inhibitor.", "known_errors": "Such calculations failed our test of whether they predict a measured selectivity. A kinetic rule, which we fixed beforehand, turned their energies into a call of growth on one surface, on the other, or with no selectivity. It was right for 22 of 50 published cases (44%), where always saying “no selectivity” is right for 25. Of the 25 selective cases it got 6 and had 3 backwards, and it called 9 of the other 25 selective. Where all the functionals agreed it was right for 19 of 38. On 24 further cases it got 11, as does that same guess. This tests the slabs, the energies and that rule together, and says nothing of any one energy's accuracy. The simpler comparisons of rates that are given here weren't tested themselves, and neither they nor the methods' agreement should be read as a forecast of whether or where a film grows. Each surface is one small, ideal patch, which is taken to stay as it is. A rate is that of the most reactive site that was found, however scarce, so a face with few such sites can seem as reactive as one with many. Steps, grain boundaries, dirt, later reactions, the precursor's decomposition in the gas and the growth of nuclei are left out, so a ratio of first steps' rates isn't a film's selectivity. This method's transition states missed our check against measurements: r²SCAN+rVV10 put 18 of 19, mostly of small molecules on silicon and metals, lower against the gas than experiments do, and was off by 0.38 eV on average (76% of their mean size, or 3.7 decades in a rate at 250 °C), and rev-vdW-DF2 by 0.30 eV (59%). A second check judged r²SCAN+rVV10's mean errors by pass marks that we fixed beforehand. Its measurements are mostly of small molecules, and its desorptions mostly of weakly bound ones, near 200 K. The 55 free-energy barriers to desorption from metals were 22% off, mostly too high, which passes, but is no better than guessing one value for all (rev-vdW-DF2 was 30% off, mostly too low, and misses). Without Au and Ag r²SCAN+rVV10's error is 32%, which would miss. The 31 on bare oxides and graphite were 18% off, which passes (rev-vdW-DF2 was 29% off, and misses). The 20 prefactors of desorption were 1.5 decades off, mostly too high, which only just passes, but is no better than guessing one value for all. The 16 free-energy barriers to a first reaction on metals were 26% off, mostly too low, which misses (rev-vdW-DF2 was 26% off, mostly too low, and misses). The 14 free-energy barriers to a layer's decomposition on metals were 51% off, mostly too high, which misses, and is no better than guessing one value for all (rev-vdW-DF2 was 50% off, and misses). The worst was four times too high, in a perfect layer that left its fragments no free site, and 3 more layers gave no value. The 10 chances that a precursor reacts at a collision were 4.2 decades off, too high in 8, which misses, and is no better than guessing one value for all (rev-vdW-DF2 was 4.0 decades off, too high in 8, and misses). About half of those references are our estimates from the dose that saturates a face, whereas the calculation is for its best site. The 12 chances that H₂ or CH₄ reacts at a collision with a metal were 1.6 decades off, too high in 12, which passes (rev-vdW-DF2 was 1.0 decades off, too high in 10, and passes). The 43 full layers' densities were 27% off, which misses. On metals the outcome was right for 42 of 43 molecules that react on heating, and 18 of 27 that leave whole, which misses. Another 5 of its slowest cases hadn't ended. No rate was checked for a precursor of Mo, Ru or Hf, on a native oxide, or for any precursor on a layer. The Al₂O₃ slab isn't in its lowest form. The values here count from the slab as it was prepared, unless they say otherwise.", "definitions": "Energies are electronic ones, in eV, with no zero-point term. A binding energy, a top and a reaction energy count from the surface and the molecule apart, and are negative where they lie lower. A reaction's top is its highest saddle, or what stands in for one, and its products may lie higher still. Its barrier is that top above the whole molecule's bound state, as it's given. No barrier was searched between that state and the gas or a path's start, so the desorption barrier is taken as the binding's size. A reaction's values are those of the site where its path was followed, and its product may lie lower at another. A table of the fastest reaction's rates takes each method's own fastest at each temperature. But on a layer each reaction's way in from the gas was followed too, and gives the top where it's the harder step. A layer's loss counts from the intact layer, with any co-reactant apart. It's that of one of the better-held molecules, so a weaker one may go sooner, and the last ones later. A method that has no value for it is given r²SCAN+rVV10's in the fates. Those and the uptakes are a freshly dosed layer's, before any co-reactant. A star marks what is bound to the surface, and ·H a molecule or ligand that has taken up a hydrogen.", "rates": {"about": "Rates are by transition-state theory, from each named method's energies on r²SCAN+rVV10's structures, with a value for each temperature. The spread is the range of the methods' logarithms. rev-vdW-DF2 and optB88-vdW are close kin, so their agreement shows little. Gases are ideal, with their translation, rigid rotation, symmetry number and spin. Calculated vibrations are r²SCAN+rVV10's harmonic ones, of the whole molecule and of the surface's light atoms that it engages. A small imaginary one counts as real, and any under 50 cm⁻¹ is raised to that. Estimated vibrations come from a rule of ours, which turns a gas's rigid motions into soft vibrations and is fitted to calculated ones, so their prefactors are only typical ones. On 919 calculated states, most of them outside that fit, it misses the free energy's thermal part by 12% on average (about 13-fold in a rate at 280 °C), and by far more with bulky ligands, so it's shifted to match a like calculated state where there is one. For a bulky precursor that is bonded or reacting on an insulator's layer, that shift instead comes from fits of ours to how tightly its structure is held, made on about 4,000 calculated states. With each face left out in turn, they miss those states' thermal part by 5% on average (about threefold in a rate at 250 °C). They're less sure in the most crowded states, and at a top that is no saddle. On a conductor's layer the same fits are used, and are less sure, since they were made on insulators. They're corrected there by half of their mean miss on the clean face, for that precursor or else for others. Every site is taken to cover 0.2 nm², to match the calculated one, to ignore its neighbours and to trap each molecule that strikes it while it's empty. Desorption follows from that by detailed balance. “At once” marks a constant over kT/h, about 10¹³ s⁻¹, where this theory fails and no spread is given. A reaction's rate is how fast an unreacted site is converted for good, if that were its only reaction. A product can fall back until its by-product leaves, or until a further step uses it up, which is assumed to take a second. Only the time that a site spends unreacted is counted, so a rate can exceed that step's. A reaction with no barrier, whose product lies below the bound molecule, is taken straight from the gas, with no wait as that molecule, so its rate is an upper limit. A layer's group that leaves as a molecule counts as lost only once it's in the gas. An H atom that splits off an arriving molecule on a metal is assumed not to return. The rate includes the wait for a molecule, so it can't exceed the collisions, and methods that all reach that limit may still differ on the barrier. Tunnelling, other conformers and a weakly bound molecule's free gliding are left out, so the spread isn't the whole error. These are single steps on an ideal face, and not rates of growth.", "celsius": [150, 250, 350], "pressures_Pa": {"precursor": 10, "inhibitor": 100, "co-reactant": 100}}, "surfaces": {"TiN(100)": {"is": "bare TiN(100)", "work_function_eV": {"r²SCAN+rVV10": 2.79}}, "Al₂O₃": {"is": "amorphous Al₂O₃ with 7.2 OH per nm²", "note": "This is one patch of 1.1 nm² of one glass, whose sites differ from each other and from other patches'.", "slab's_band_edges_from_the_vacuum_eV": {"r²SCAN+rVV10": {"highest_filled": -6.72, "lowest_empty": -2.14}, "HSE06-D3(BJ)": {"highest_filled": -7.6, "lowest_empty": -1.92}}}}, "precursor_on_the_clean_surfaces": {"TiN(100)": {"doubts": ["Some of these results are doubtful; see the notes after them."], "whole_molecule": {"held_by": "1 bond between its Mo and the face's N and 3 bonds between its C and the face's Ti", "shortest_distances_Å": {"its Mo to the face's N": 2.1, "its C to the face's Ti": 2.57}, "its_most_stretched_bond": "Mo–C, by 92%", "bader_charge_of_the_bound_molecule_e": -1.02, "binding_energy_eV": {"r²SCAN+rVV10": -2.32, "rev-vdW-DF2": -1.86, "optB88-vdW": -2.1, "spread": "0.46 eV (20%)"}, "vibrations": "calculated", "desorption": {"log10_prefactor_per_second_at_250_C": 19.4, "log10_rate_constant_per_second": {"r²SCAN+rVV10": [-7.8, -2.6, 0.9], "rev-vdW-DF2": [-2.3, 1.9, 4.7], "optB88-vdW": [-5.2, -0.4, 2.7], "spread": [5.5, 4.5, 3.8]}}}, "fastest_reaction_by_r²SCAN+rVV10_at_250_C": {"equation": "Mo(cht)(CO)₃ → Mo(cht)(CO)₂* + CO*", "doubts": ["Its top is the highest structure on the lowest way through all that DFT's search calculated, and may be no true saddle.", "Some of these results are doubtful; see the notes after them."], "sort": "scission of its Mo–CO bond", "lengths_at_its_top_Å": {"Mo–C, parting": 2.22}, "bader_charge_of_the_gas's_atoms_at_its_end_e": -1.18, "reaction_energy_eV": {"r²SCAN+rVV10": -2.63, "rev-vdW-DF2": -2.12, "optB88-vdW": -2.36, "spread": "0.51 eV (19%)"}, "vibrations": "calculated", "log10_prefactor_per_second_at_250_C": 13.5, "notes_on_the_results": {"doubts": ["An approximate top stands in for its transition state, so its rate is rough. By r²SCAN+rVV10 at 250 °C its product mostly falls back, so its rate rests on the assumed further step, and would be higher if that is quicker.", "Its reaction energy is that of a lower form of the product, to which no way was calculated."]}}, "other_reactions": [{"equation": "Mo(cht)(CO)₃ → MoC₁₀H₈O₃*, with new covalent bonds", "r²SCAN+rVV10": {"reaction_energy_eV": -1.68}, "notes_on_the_results": {"doubts": ["At 250 °C its product mostly falls back."]}}, {"equation": "Mo(cht)(CO)₃ → C₁₀H₇MoO₃* + H*, by C–H scission, on the face's metal atoms", "r²SCAN+rVV10": {"reaction_energy_eV": -1.13}}, {"equation": "Mo(cht)(CO)₃ → C₁₀H₇MoO₃* + H*, by C–H scission, with the H going to the face's N", "doubts": ["Some of these results are doubtful; see the notes after them."], "r²SCAN+rVV10": {"reaction_energy_eV": -0.84}, "notes_on_the_results": {"doubts": ["At 250 °C its product mostly falls back.", "Its reaction energy is that of a lower form of the product, to which no way was calculated."]}}], "notes_on_the_results": {"doubts": ["The bound molecule has a bond far longer than in the gas (Mo–C, by 92%), so it's only loosely called whole. Its binding, and the barriers that count from it, are those of a molecule that has already opened or partly come apart."]}}, "Al₂O₃": {"cell": "1.11 nm², 111 atoms before the gas, 1×1 k-points and 540 eV", "doubts": ["The loss of its triene wasn't among the sorts that were searched, and might be faster than any that is given."], "whole_molecule": {"held_by": "1 bond between its O and the face's Al and 1 hydrogen bond between its O and the face's H", "shortest_distances_Å": {"its O to the face's Al": 2.11, "its O to the face's H": 1.9}, "bader_charge_of_the_bound_molecule_e": -0.02, "binding_energy_eV": {"r²SCAN+rVV10": -1.17, "rev-vdW-DF2": -1.0, "optB88-vdW": -1.27, "HSE06-D3(BJ)": -1.2, "ωB97M-V": -1.18, "spread": "0.27 eV (23%)"}, "vibrations": "calculated", "desorption": {"log10_prefactor_per_second_at_250_C": 18.9, "log10_rate_constant_per_second": {"r²SCAN+rVV10": [6.3, 8.7, 10.3], "rev-vdW-DF2": [8.4, 10.4, 11.8], "optB88-vdW": [5.1, 7.8, 9.6], "HSE06-D3(BJ)": [6.0, 8.4, 10.1], "ωB97M-V": [6.3, 8.7, 10.3], "spread": [3.3, 2.6, 2.2]}}}, "fastest_reaction_by_r²SCAN+rVV10_at_250_C": {"equation": "Mo(cht)(CO)₃ → Mo(cht)(CO)₂* + CO", "sort": "loss of its CO to the gas", "lengths_at_its_top_Å": {"Mo–C, parting": 2.7, "Mo–O, forming": 2.36}, "reaction_energy_with_the_by_product_in_the_gas_eV": {"r²SCAN+rVV10": -0.01, "rev-vdW-DF2": 0.2, "optB88-vdW": -0.04, "HSE06-D3(BJ)": -0.05, "ωB97M-V": -0.29, "spread": "0.49 eV"}, "desorption_barrier_of_the_by_product_eV": {"r²SCAN+rVV10": 0.29, "rev-vdW-DF2": 0.28, "optB88-vdW": 0.35, "HSE06-D3(BJ)": 0.32, "ωB97M-V": 0.28, "spread": "0.07 eV (24%)"}, "vibrations": "calculated", "log10_prefactor_per_second_at_250_C": 12.8}, "other_reactions": [{"equation": "O–H* + Mo(cht)(CO)₃ → O–Mo(CO)₃(cht·H)*", "doubts": ["Some of these results are doubtful; see the notes after them."], "r²SCAN+rVV10": {"reaction_energy_eV": -0.49}, "notes_on_the_results": {"doubts": ["At 250 °C its product mostly falls back.", "Its saddle is DFT's version of a proposed path's top, and wasn't joined to the reactants and the product, so a higher one may lie on the way.", "A neighbouring proton served, and at the path's end its group hasn't got the reacting group's own in return.", "Its reaction energy is that of a lower form of the product, to which no way was calculated."]}}]}}, "inhibitor_on_the_clean_surfaces": {"TiN(100)": {"whole_molecule": {"held_by": "1 bond between its P and the face's N and 3 bonds between its O and the face's Ti", "shortest_distances_Å": {"its P to the face's N": 1.66, "its O to the face's Ti": 2.11}, "its_most_stretched_bond": "P–O, by 15%", "bader_charge_of_the_bound_molecule_e": -0.02, "binding_energy_eV": {"r²SCAN+rVV10": -1.8, "rev-vdW-DF2": -1.46, "optB88-vdW": -1.58, "spread": "0.34 eV (19%)"}, "vibrations": "calculated", "desorption": {"log10_prefactor_per_second_at_250_C": 20.9, "log10_rate_constant_per_second": {"r²SCAN+rVV10": [0.8, 4.7, 7.3], "rev-vdW-DF2": [4.8, 7.9, 10.0], "optB88-vdW": [3.4, 6.7, 9.0], "spread": [4.0, 3.2, 2.7]}}}, "fastest_reaction_by_r²SCAN+rVV10_at_250_C": {"equation": "BuPO₃H₂ → O₂P(OH)Bu* + H*, by O–H scission, with the H going to the face's N", "doubts": ["Some of these results are doubtful; see the notes after them."], "sort": "scission of its O–H bond at the face's N", "bader_charge_of_the_gas's_atoms_at_its_end_e": -0.43, "reaction_energy_eV": {"r²SCAN+rVV10": -2.67, "rev-vdW-DF2": -2.26, "optB88-vdW": -2.5, "spread": "0.41 eV (15%)"}, "vibrations": "calculated", "notes_on_the_results": {"doubts": ["No barrier was found on the path to its product, so its rate is an upper limit."]}}, "notes_on_the_results": {"doubts": ["The bound molecule's P has become five-fold, by a covalent bond to the face's N. The binding includes that addition, and no barrier to it was searched for."]}}, "Al₂O₃": {"cell": "1.11 nm², 111 atoms before the gas, 1×1 k-points and 540 eV", "whole_molecule": {"held_by": "1 bond between its O and the face's Al, 2 hydrogen bonds between its H and the face's O and 1 hydrogen bond between its O and the face's H", "shortest_distances_Å": {"its O to the face's Al": 1.85, "its H to the face's O": 1.35, "its O to the face's H": 1.85}, "its_most_stretched_bond": "O–H, by 15%", "bader_charge_of_the_bound_molecule_e": -0.11, "binding_energy_eV": {"r²SCAN+rVV10": -2.61, "rev-vdW-DF2": -2.4, "optB88-vdW": -2.61, "HSE06-D3(BJ)": -2.58, "ωB97M-V": -2.54, "spread": "0.21 eV (8%)"}, "vibrations": "calculated", "desorption": {"log10_prefactor_per_second_at_250_C": 22.2, "log10_rate_constant_per_second": {"r²SCAN+rVV10": [-8.7, -2.8, 1.2], "rev-vdW-DF2": [-6.1, -0.7, 3.0], "optB88-vdW": [-8.7, -2.8, 1.2], "HSE06-D3(BJ)": [-8.4, -2.5, 1.4], "ωB97M-V": [-7.9, -2.1, 1.8], "spread": [2.6, 2.1, 1.8]}}}, "fastest_reaction_by_r²SCAN+rVV10_at_250_C": {"equation": "OH* + BuPO₃H₂ → O₂P(OH)Bu* + H₂O (one of its paths)", "doubts": ["Some of these results are doubtful; see the notes after them."], "sort": "condensation of its O–H with the face's O–H group", "lengths_at_its_top_Å": {"O–H, parting": 1.71, "H–O, forming": 1.0, "Al–O, forming": 2.42}, "reaction_energy_with_the_by_product_in_the_gas_eV": {"r²SCAN+rVV10": -1.39, "rev-vdW-DF2": -1.21, "optB88-vdW": -1.38, "HSE06-D3(BJ)": -1.47, "ωB97M-V": -1.46, "spread": "0.26 eV (19%)"}, "the_same_with_the_product_settled_to_a_lower_form_which_the_rates_do_not_use_eV": {"r²SCAN+rVV10": -1.75, "rev-vdW-DF2": -1.56, "optB88-vdW": -1.75, "HSE06-D3(BJ)": -1.79, "ωB97M-V": -1.86, "spread": "0.30 eV (17%)"}, "desorption_barrier_of_the_by_product_eV": {"r²SCAN+rVV10": 1.06, "rev-vdW-DF2": 0.96, "optB88-vdW": 1.01, "HSE06-D3(BJ)": 0.94, "ωB97M-V": 1.0, "spread": "0.12 eV (11%)"}, "vibrations": "calculated", "log10_prefactor_per_second_at_250_C": 13.7, "notes_on_the_results": {"doubts": ["On its path the molecule comes near its periodic image, so the values include that contact."]}}, "other_reactions": [{"equation": "BuPO₃H₂ → O₂P(OH)Bu* + H*, by O–H scission", "doubts": ["Some of these results are doubtful; see the notes after them."], "notes_on_the_results": {"doubts": ["At 250 °C its product mostly falls back.", "Its reaction energy is that of a lower form of the product, to which no way was calculated."]}}, {"equation": "OH* + BuPO₃H₂ → O₂P(OH)Bu* + H₂O (one of its paths)", "doubts": ["Some of these results are doubtful; see the notes after them."], "r²SCAN+rVV10": {"reaction_energy_with_the_by_product_in_the_gas_eV": -0.49, "the_same_with_the_product_settled_to_a_lower_form_which_the_rates_do_not_use_eV": -1.19}, "notes_on_the_results": {"doubts": ["No barrier was found.", "Its rate has the by-product leave before the product takes its settled form, which has more bonds to the face. If the two go together, the reaction may last more readily than its rate says, by up to 6.3 decades in r²SCAN+rVV10 at 250 °C."]}}]}}, "inhibitor_layers": {"TiN(100)": {"form": "a layer of PC₄H₁₀O₃ from BuPO₃H₂, held by O–Ti bonds (BuPO₃H₂ → PC₄H₁₀O₃* + ½ H₂)", "doubts": ["Some of these results are doubtful; see the notes after them."], "molecules_in_the_cell": 10, "molecules_per_nm2": 5.6, "height_Å": 8.7, "bonds_to_the_face": {"O–Ti": {"for_each_molecule": 2.0, "mean_Å": 2.04}}, "share_of_the_face_hidden_from_above": 1.0, "widest_opening_from_above_Å": 0.0, "widest_opening_with_one_missing_Å": 1.9, "energy_of_adding_the_first_eV": {"r²SCAN+rVV10": -3.25, "rev-vdW-DF2": -2.82, "optB88-vdW": -3.09, "spread": "0.43 eV (13%)"}, "loss_by_heat": {"equation": "2 PC₄H₁₀O₃* → PC₄H₁₀O₂* + PC₄H₉O₃* + HO*", "doubts": ["An acid's layer on a metal may also decompose by C–H scission, which wasn't searched, and so may go far sooner than this.", "Some of these results are doubtful; see the notes after them."], "reaction_energy_eV": {"r²SCAN+rVV10": 2.65, "rev-vdW-DF2": 2.56, "optB88-vdW": 2.51, "spread": "0.14 eV (5%)"}, "vibrations": "calculated and estimated", "log10_rate_of_crossing_its_top_per_molecule_per_second": {"r²SCAN+rVV10": [-19.0, -12.8, -8.6], "rev-vdW-DF2": [-17.8, -11.9, -7.8], "optB88-vdW": [-17.7, -11.7, -7.7], "spread": [1.3, 1.1, 0.9]}, "notes_on_the_results": {"doubts": ["By r²SCAN+rVV10 at 250 °C its product mostly falls back, so its rate of crossing is an upper limit on its decomposing by this path.", "In 2 PC₄H₁₀O₃* → PC₄H₁₀O₂* + PC₄H₉O₃* + HO* nothing was followed to the gas. Its products lie where the path ended, which may be far above their lowest places. So the molecule may decompose nearly as fast as it crosses that top."]}}, "loss_by_H₂": {"equation": "C₄H₁₀O₃P* + H₂ → BuPO₃H₂ + H*", "doubts": ["Some of these results are doubtful; see the notes after them."], "note": "In r²SCAN+rVV10 its top is crossed far faster than this, and the rate is set by the escape of what leaves.", "reaction_energy_with_the_by_product_adsorbed_eV": {"r²SCAN+rVV10": 2.33, "rev-vdW-DF2": 2.24, "optB88-vdW": 2.33, "spread": "0.09 eV (4%)"}, "reaction_energy_with_the_by_product_in_the_gas_eV": {"r²SCAN+rVV10": 4.03, "rev-vdW-DF2": 3.61, "optB88-vdW": 4.04, "spread": "0.43 eV (11%)"}, "vibrations": "calculated", "log10_rate_per_molecule_per_second": {"r²SCAN+rVV10": [-35.7, -26.5, -20.2], "rev-vdW-DF2": [-30.7, -22.6, -18.0], "optB88-vdW": [-35.8, -26.5, -20.2], "spread": [5.1, 3.9, 2.2]}, "notes_on_the_results": {"doubts": ["A stretch of its way has no located saddle, and a higher one may lie there.", "This is of H₂'s binding. No bound state of the whole molecule was found."]}}, "notes_on_the_results": {"doubts": ["The program warned of the cell with 6 molecules (density in vacuum).", "The program warned of the cell with 7 molecules (density in vacuum).", "The program warned of the cell with 8 molecules (density in vacuum).", "The program warned of the cell with 9 molecules (density in vacuum).", "The program warned of the cell with 10 molecules (density in vacuum).", "The program warned of the cell with 11 molecules (density in vacuum).", "The program warned of the layer with a hole (density in vacuum)."]}}}, "precursor_on_a_full_layer": {"TiN(100)": {"not_searched": ["The clean face's reaction Mo(cht)(CO)₃ → C₁₀H₇MoO₃* + H*, by C–H scission, with the H going to the face's N wasn't searched here.", "The clean face's reaction Mo(cht)(CO)₃ → MoC₁₀H₈O₃*, with new covalent bonds wasn't searched here."], "whole_molecule": {"held_by": "no bond or hydrogen bond, going by distances", "shortest_distances_Å": {"its O to an inhibitor's H": 2.55}, "height_of_its_Mo_above_the_undisturbed_layer's_highest_heavy_atom_Å": 4.0, "bader_charge_of_the_bound_molecule_e": -0.02, "binding_energy_eV": {"r²SCAN+rVV10": -0.43, "rev-vdW-DF2": -0.38, "optB88-vdW": -0.57, "spread": "0.19 eV (44%)"}, "vibrations": "estimated", "desorption": {"log10_rate_constant_per_second": {"r²SCAN+rVV10": ["at once", "at once", "at once"], "rev-vdW-DF2": ["at once", "at once", "at once"], "optB88-vdW": [12.4, "at once", "at once"]}}}}, "Al₂O₃": {"note": "These take the layer as given, though r²SCAN+rVV10 doesn't show it to stay at 250 or 350 °C.", "cell": "1.11 nm², with 207 atoms in the slab and its layer, 1×1 k-points and a cutoff of 540 eV", "doubts": ["Some of these results are doubtful; see the notes after them."], "not_searched": ["The clean face's reaction O–H* + Mo(cht)(CO)₃ → O–Mo(CO)₃(cht·H)* wasn't searched here."], "whole_molecule": {"held_by": "no bond or hydrogen bond, going by distances", "shortest_distances_Å": {"its H to an inhibitor's H": 2.24}, "height_of_its_Mo_above_the_undisturbed_layer's_highest_heavy_atom_Å": 0.7, "bader_charge_of_the_bound_molecule_e": -0.01, "binding_energy_eV": {"r²SCAN+rVV10": -0.77, "rev-vdW-DF2": -0.65, "optB88-vdW": -0.96, "HSE06-D3(BJ)": -0.72, "spread": "0.31 eV (40%)"}, "vibrations": "estimated", "desorption": {"log10_prefactor_per_second_at_250_C": 17.9, "log10_rate_constant_per_second": {"r²SCAN+rVV10": [10.1, 11.6, 12.6], "rev-vdW-DF2": [11.5, 12.8, "at once"], "optB88-vdW": [7.9, 9.8, 11.1], "HSE06-D3(BJ)": [10.7, 12.1, 13.0], "spread": [3.6, 3.0, null]}}}, "notes_on_the_results": {"doubts": ["The search met a form of the layer that lies 0.35 eV below the one that it was given, and its energies count from that.", "D3's coefficients for Mo switch near these structures, by a step of about 0.17 eV for each such atom, so HSE06-D3(BJ)'s values are less sure."]}}}, "precursor_on_a_layer_with_one_molecule_missing": {"TiN(100)": {"not_searched": ["The clean face's reaction Mo(cht)(CO)₃ → C₁₀H₇MoO₃* + H*, by C–H scission, with the H going to the face's N wasn't searched here.", "The clean face's reaction Mo(cht)(CO)₃ → MoC₁₀H₈O₃*, with new covalent bonds wasn't searched here."], "whole_molecule": {"held_by": "no bond or hydrogen bond, going by distances", "shortest_distances_Å": {"its H to an inhibitor's H": 2.14}, "height_of_its_Mo_above_the_undisturbed_layer's_highest_heavy_atom_Å": 2.5, "bader_charge_of_the_bound_molecule_e": -0.08, "binding_energy_eV": {"r²SCAN+rVV10": -0.57, "rev-vdW-DF2": -0.48, "optB88-vdW": -0.73, "spread": "0.25 eV (44%)"}, "vibrations": "estimated", "desorption": {"log10_rate_constant_per_second": {"r²SCAN+rVV10": [12.5, "at once", "at once"], "rev-vdW-DF2": ["at once", "at once", "at once"], "optB88-vdW": [10.5, 12.0, 12.9]}}}, "fastest_reaction_by_r²SCAN+rVV10_at_250_C": {"equation": "[C₄H₁₀O₃P]* + Mo(cht)(CO)₃ → [C₄H₁₀O₃P]Mo(cht)(CO)₂* + CO, where the inhibitor's group is in square brackets", "doubts": ["Its way in between the inhibitors wasn't followed all the way from the gas, and may have a higher point."], "sort": "an attack at a lone pair of the inhibitor's O", "lengths_at_its_top_Å": {"Mo–C, parting": 3.78, "Mo–O, forming": 2.32}, "reaction_energy_with_the_by_product_in_the_gas_eV": {"r²SCAN+rVV10": 2.58, "rev-vdW-DF2": 3.01, "optB88-vdW": 2.5, "spread": "0.51 eV (20%)"}, "desorption_barrier_of_the_by_product_eV": "The products lie under 0.1 eV higher apart than where the path ended, which may be a strained state.", "vibrations": "estimated", "log10_prefactor_per_second_at_250_C": 10.9}}, "Al₂O₃": {"note": "These take the layer as given, though r²SCAN+rVV10 doesn't show it to stay at 250 or 350 °C.", "cell": "1.11 nm², with 191 atoms in the slab and its layer, 1×1 k-points and a cutoff of 540 eV", "not_searched": ["The clean face's reaction O–H* + Mo(cht)(CO)₃ → O–Mo(CO)₃(cht·H)* wasn't searched here.", "The products of loss of its CO to the gas didn't keep their bonds as DFT relaxed them."], "whole_molecule": {"held_by": "no bond or hydrogen bond, going by distances", "shortest_distances_Å": {"its H to an inhibitor's H": 2.13}, "height_of_its_Mo_above_the_undisturbed_layer's_highest_heavy_atom_Å": 0.2, "bader_charge_of_the_bound_molecule_e": 0.0, "binding_energy_eV": {"r²SCAN+rVV10": -0.76, "rev-vdW-DF2": -0.68, "optB88-vdW": -1.0, "HSE06-D3(BJ)": -0.75, "ωB97M-V": -0.87, "spread": "0.32 eV (42%)"}, "vibrations": "estimated", "desorption": {"log10_prefactor_per_second_at_250_C": 17.9, "log10_rate_constant_per_second": {"r²SCAN+rVV10": [10.2, 11.7, 12.7], "rev-vdW-DF2": [11.2, 12.5, "at once"], "optB88-vdW": [7.3, 9.4, 10.7], "HSE06-D3(BJ)": [10.4, 11.8, 12.8], "ωB97M-V": [8.9, 10.7, 11.8], "spread": [3.9, 3.1, null]}}}, "fastest_reaction_by_r²SCAN+rVV10_at_250_C": {"equation": "[C₄H₁₀O₃P]* + Mo(cht)(CO)₃ → [C₄H₁₀O₃P]Mo(cht)(CO)₂* + CO, where the inhibitor's group is in square brackets", "doubts": ["Some of these results are doubtful; see the notes after them."], "sort": "an attack at a lone pair of the inhibitor's O", "lengths_at_its_top_Å": {"Mo–C, parting": 2.74, "Mo–O, forming": 2.58}, "reaction_energy_with_the_by_product_in_the_gas_eV": {"r²SCAN+rVV10": 1.47, "rev-vdW-DF2": 1.67, "optB88-vdW": 1.36, "HSE06-D3(BJ)": 1.47, "ωB97M-V": 1.05, "spread": "0.62 eV (42%)"}, "desorption_barrier_of_the_by_product_eV": {"rev-vdW-DF2": 0.11, "optB88-vdW": 0.21, "HSE06-D3(BJ)": 0.13, "ωB97M-V": 0.16}, "vibrations": "estimated", "log10_prefactor_per_second_at_250_C": 11.9, "notes_on_the_results": {"doubts": ["Its saddle wasn't followed down to the reactants and the products.", "The search met a form of the layer that lies 0.43 eV below the one that it was given, and its energies count from that.", "Other bonds changed too, or an inhibitor was pushed up, and the energies include that."]}}, "notes_on_the_results": {"doubts": ["The search met a form of the layer that lies 0.43 eV below the one that it was given, and its energies count from that."]}}}, "comparison": {"about": "These are calculated steps on ideal slabs, and no forecast of whether or where a film grows, even where the methods agree. A rule that we built on such steps called 22 of 50 published cases of selective deposition rightly (44%), where always saying “no selectivity” gets 25. What follows comes from the same states as the rates above. The precursor's uptake is how often an empty site gains it for at least a second. Where the bound molecule stays that long, every collision is assumed to count, less any that a calculated saddle before that state turns back. Otherwise it's the collisions times the chance of its likeliest reaction that leaves its central atom there. It has a range where a product can fall back or carry that atom off, or where the whole molecule, if it ignored its neighbours, would fill most sites but leaves within a second, as the further step that uses that state up takes a second or no time. Where r²SCAN+rVV10 has a by-product leave within that second, its calculated exit is the further step, and gives no range. By our own criterion the inhibitor stays where a lone molecule takes the layer's form within 100 s at 100 Pa, and then can't return to the gas within a second. A form that loses an H to a metal, or an acidic one to a bare metallic nitride's N or a metal's adsorbed O (whose hop to the metal is assumed), stays instead unless it's over 0.2 eV uphill in free energy, with that H adsorbed or gone as H₂ at 0.1 Pa, and always where we lack the H's energy. The layer is then taken to be complete, unless heat removes one of its molecules, or takes one over the top of a scission on a metal (other than a β hydrogen's), within a second, which may only thin it, and the precursor then has no rate. Nor has it where a form that wouldn't last crosses such a top, or loses one of two fragments other than H, sooner than it returns to the gas. Otherwise, where no form stays the surface is taken to be clean, though a few molecules may still break there, and where only another form does, whose layer wasn't calculated, the precursor has no rate. A layer is full by our own cut-off on what a further molecule gains, and a missing molecule's site is as it was before the inhibitor came. Further bonds, cross-links and reactions of a molecule's leftover ligands are left out, and only a few sorts of loss were searched. A form that has given off a by-product is assumed not to return, though on a hydroxylated oxide it might, by taking a neighbouring OH's proton.", "the_inhibitor's_fate": {"TiN(100)": {"note": "These leave out a possible way of decomposing, which wasn't searched.", "r²SCAN+rVV10": ["stays", "stays", "stays"], "rev-vdW-DF2": ["stays", "stays", "stays"], "optB88-vdW": ["stays", "stays", "stays"]}, "Al₂O₃": {"r²SCAN+rVV10": ["stays", "thins or decomposes", "thins or decomposes"], "rev-vdW-DF2": ["thins or decomposes", "thins or decomposes", "thins or decomposes"], "optB88-vdW": ["stays", "thins or decomposes", "thins or decomposes"], "HSE06-D3(BJ)": ["stays", "thins or decomposes", "thins or decomposes"], "ωB97M-V": ["stays", "thins or decomposes", "thins or decomposes"]}}, "log10_of_the_precursor's_uptake_on_TiN(100)_over_that_on_Al₂O₃": {"without the inhibitor": {"r²SCAN+rVV10": ["3.4 to 9.6", "4.1 to 8.9", "4.6 to 8.4"], "rev-vdW-DF2": ["5.3 to 12.3", "5.6 to 11.1", "3.7 to 10.3"], "optB88-vdW": ["2.0 to 9.0", "3.0 to 8.4", "3.2 to 7.7"], "spread": [3.3, 2.7, 2.6]}}, "at_250_C": {"the inhibitor": "By r²SCAN+rVV10, on TiN(100) the inhibitor stays, and on Al₂O₃ it thins or decomposes. On TiN(100) the layer may decompose far sooner than calculated, by a scission that wasn't searched. On Al₂O₃ heat removes a better-held molecule of the layer in very roughly 10^-3 s (BuPO₃H₂* → BuPO₃H₂, +1.9 eV), which may only thin it, as it's crowded. What that leaves can differ from the calculated gap.", "without the inhibitor": "By r²SCAN+rVV10, on TiN(100) the precursor binds by 2.3 eV and stays, and is assumed to be taken up at every collision, which is an upper limit, as any barrier on its way in is left out. On TiN(100) its bound state already has a bond far longer than in the gas, and so is partly reacted. On Al₂O₃ the precursor is taken up by reacting (Mo(cht)(CO)₃ → Mo(cht)(CO)₂* + CO), at about 10^-5 s⁻¹, or at very roughly 10^0 s⁻¹ if the product of another path (O–H* + Mo(cht)(CO)₃ → O–Mo(CO)₃(cht·H)*), which can fall back, is used up at once. Its calculated uptake is at least tenfold faster on TiN(100) by all 3 methods."}}, "run_times": {"about": "Measured hours of all the calculations that this pair draws on, most of which other records share. A card is a GPU.", "programs": ["dft", "dft", "PET-MAD-S 1.6.0", "dft-python", "simple-dftd3 1.7"], "r²SCAN+rVV10": {"core_hours": 3136.84, "card_hours": 2.46}, "rev-vdW-DF2": {"core_hours": 338.78}, "optB88-vdW": {"core_hours": 320.18}, "HSE06-D3(BJ)": {"core_hours": 20.3, "card_hours": 0.22}, "ωB97M-V": {"core_hours": 58.03, "card_hours": 0.38}, "searches, and other runs": {"core_hours": 1872.07, "card_hours": 0.36}}}